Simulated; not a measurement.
{"material": "amorphous HfSiO₄", "defect": "Re in place of Hf", "method": "These results are calculated by density functional theory, in the hybrid HSE06 unless a key names another functional. The film is modelled by 6 periodic cells, with no surface, which were chosen from 8 for a low energy, a wide gap and few dangling bonds. First the learned potential PET-MAD-S 1.6 quenched them from the melt at about 70 K/ps, with springs to keep hot anions from pairing. r²SCAN then aged each by keeping whichever of over 100 local disturbances lowered it, and r²SCAN+rVV10 relaxed it to zero stress. Plain r²SCAN then relaxed its atoms once more. Each site is a random Hf atom of a cell. The film only relaxes about the defect, and isn't melted or annealed with it, so an impurity that was there during growth may be bonded otherwise. Our plane-wave PAW DFT code relaxed each charge at fixed volume and spin, first in r²SCAN (500 eV) from distorted starts and from the neighbouring charges' structures, and then in HSE06 (450 eV) from the best of those, at Γ. Spin–orbit coupling and zero-point motion are left out. Charged cells have Kumagai and Oba's correction, and vertical levels that of Gake et al., both in our own code, with the film's dielectric constants from perturbation theory in r²SCAN, at Γ in one to three of its cells.", "known_error": "In our tests, mostly on vacancies, H and main-group guests in oxides and nitrides, a site's thermodynamic level in HSE06 moved by 0.05 eV in VASP at the same structures (root mean square), by 0.2 in a cell four times as large, and by 0.2 with 60% more starts, which moved a mean of six sites by 0.1. Most hardly moved, and a few by 1 eV or more. Those starts moved HSE06's vertical levels by 0.4 eV, and formation energies in both HSE06 and r²SCAN by 0.2, apart from two sites in Si₃N₄. Where we compared them, HSE06's gaps of such cells lay from about 1.5 eV under measured ones (SiO₂ and AlN) to about 1 over (Nb₂O₅), so whether a level near an edge is in a real film's gap isn't settled.", "check_against_measurements": "In HSE06, eleven vertical levels in amorphous oxides were 0.9 eV from measured absorption, photoemission and detrapping energies (root mean square), which misses our bar of 0.6, though an absorption also has the attraction that these leave out. The error in a change was 1.2 eV, against 2.1 for predicting none. HSE06's thermodynamic levels in two silicate glasses failed against redox potentials in melts: under 80% of pairs were in order, and changes were worse than predicting none. A melt compensates each charge and these cells don't, and the errors follow the defect's charge, by about 1 eV for each unit.", "definitions": "A level is the Fermi level at which two relaxed charges are equal in energy, whatever barrier lies between them. A vertical level keeps the atoms of its first charge, and has no attraction between electron and hole. Each method's edges are its own highest filled and lowest empty levels of the same cell with nothing added. They can be tail states, and they and the film's own traps can lie on the miscoordinated atoms that a fast quench leaves. U is the level at which a charge gains an electron less that at which it loses one. It is given only at sites where every carrier is on or beside the defect, and the spin on the Re changes in both steps with no bond between anions made or broken, so its mean needn't be the difference of the mean levels. A carrier counts as spread if under about half of it lies in a sphere of 15 atoms' volume. So small a cell can't hold a shallow, hydrogen-like state. A state with no unpaired electron is spin-restricted. Each method has its own state of each charge, which is the lowest that it found, except that one with a spread carrier has to be 0.7 eV lower to count, and one with a carrier trapped elsewhere 0.5 eV. Charges that weren't tried can be lower, as the film itself can trap further carriers. A bond is any contact within 0.45 Å of the covalent radii's sum that no third atom bridges at over 80°. Formation energies have the Fermi level at the method's own valence edge, and exchange atoms with hcp Re and hcp Hf. They leave out what the glass itself gained, where undoing the defect shows a gain. If the Re held all the change, its formal valence would be the charge plus 4.", "charges_tried": ["+3", "+2", "+1", "0", "−1"], "sites": 6, "levels": [{"charges": "+3/+2", "above_valence_edge_in_hse06_ev": {"mean": 1.14, "standard_deviation": 0.7, "sites": 6}, "below_conduction_edge_in_hse06_ev": {"mean": 4.8, "standard_deviation": 0.76, "sites": 6}, "above_valence_edge_by_site_in_hse06_ev": [2.16, 0.24, 0.67, 1.2, 0.85, 1.69], "above_valence_edge_in_r2scan_ev": {"mean": 0.57, "standard_deviation": 0.67, "sites": 6}}, {"charges": "+2/+1", "above_valence_edge_in_hse06_ev": {"mean": 2.19, "standard_deviation": 0.55, "sites": 6}, "below_conduction_edge_in_hse06_ev": {"mean": 3.75, "standard_deviation": 0.61, "sites": 6}, "above_valence_edge_by_site_in_hse06_ev": [2.82, 1.25, 2.04, 2.59, 2.01, 2.41], "above_valence_edge_in_r2scan_ev": {"mean": 1.54, "standard_deviation": 0.54, "sites": 6}}, {"charges": "+1/0", "above_valence_edge_in_hse06_ev": {"mean": 2.8, "standard_deviation": 0.56, "sites": 6}, "below_conduction_edge_in_hse06_ev": {"mean": 3.14, "standard_deviation": 0.58, "sites": 6}, "above_valence_edge_by_site_in_hse06_ev": [2.79, 2.11, 3.5, 2.72, 2.28, 3.38], "above_valence_edge_in_r2scan_ev": {"mean": 2.12, "standard_deviation": 0.56, "sites": 6}}, {"charges": "0/−1", "above_valence_edge_in_hse06_ev": {"mean": 4.06, "standard_deviation": 0.28, "sites": 6}, "below_conduction_edge_in_hse06_ev": {"mean": 1.88, "standard_deviation": 0.26, "sites": 6}, "above_valence_edge_by_site_in_hse06_ev": [3.83, 4.38, 4.27, 3.73, 3.84, 4.29], "above_valence_edge_in_r2scan_ev": {"mean": 3.25, "standard_deviation": 0.25, "sites": 6}}, {"charges": "+2/0", "above_valence_edge_in_hse06_ev": {"mean": 2.49, "standard_deviation": 0.48, "sites": 6}, "below_conduction_edge_in_hse06_ev": {"mean": 3.45, "standard_deviation": 0.51, "sites": 6}, "above_valence_edge_by_site_in_hse06_ev": [2.81, 1.68, 2.77, 2.65, 2.15, 2.9], "above_valence_edge_in_r2scan_ev": {"mean": 1.83, "standard_deviation": 0.47, "sites": 6}}], "vertical_levels": [{"from_charge": "+3", "to_charge": "+2", "above_valence_edge_in_hse06_ev": {"mean": 2.41, "standard_deviation": 0.64, "sites": 6}, "below_conduction_edge_in_hse06_ev": {"mean": 3.53, "standard_deviation": 0.7, "sites": 6}, "above_valence_edge_by_site_in_hse06_ev": [3.38, 1.56, 2.09, 2.36, 2.17, 2.89]}, {"from_charge": "+2", "to_charge": "+3", "above_valence_edge_in_hse06_ev": {"mean": -0.14, "standard_deviation": 0.74, "sites": 6}, "below_conduction_edge_in_hse06_ev": {"mean": 6.08, "standard_deviation": 0.8, "sites": 6}, "above_valence_edge_by_site_in_hse06_ev": [0.88, -0.9, -0.79, -0.14, -0.49, 0.6], "notes_on_hse06": ["At 4 of the 6 sites it lies within the valence band."]}, {"from_charge": "+2", "to_charge": "+1", "above_valence_edge_in_hse06_ev": {"mean": 3.53, "standard_deviation": 0.61, "sites": 6}, "below_conduction_edge_in_hse06_ev": {"mean": 2.4, "standard_deviation": 0.66, "sites": 6}, "above_valence_edge_by_site_in_hse06_ev": [4.27, 2.58, 3.26, 3.86, 3.3, 3.93]}, {"from_charge": "+1", "to_charge": "+2", "above_valence_edge_in_hse06_ev": {"mean": 0.75, "standard_deviation": 0.41, "sites": 6}, "below_conduction_edge_in_hse06_ev": {"mean": 5.19, "standard_deviation": 0.45, "sites": 6}, "above_valence_edge_by_site_in_hse06_ev": [1.09, -0.01, 0.76, 1.14, 0.82, 0.72], "notes_on_hse06": ["At 1 of the 6 sites it lies within the valence band."]}, {"from_charge": "+1", "to_charge": "0", "above_valence_edge_in_hse06_ev": {"mean": 4.57, "standard_deviation": 0.66, "sites": 6}, "below_conduction_edge_in_hse06_ev": {"mean": 1.36, "standard_deviation": 0.7, "sites": 6}, "above_valence_edge_by_site_in_hse06_ev": [4.59, 3.35, 4.61, 5.16, 4.59, 5.14]}, {"from_charge": "0", "to_charge": "+1", "above_valence_edge_in_hse06_ev": {"mean": 1.36, "standard_deviation": 0.59, "sites": 6}, "below_conduction_edge_in_hse06_ev": {"mean": 4.58, "standard_deviation": 0.57, "sites": 6}, "above_valence_edge_by_site_in_hse06_ev": [1.57, 1.0, 2.39, 1.26, 0.67, 1.27]}, {"from_charge": "0", "to_charge": "−1", "above_valence_edge_in_hse06_ev": {"mean": 5.54, "standard_deviation": 0.32, "sites": 6}, "below_conduction_edge_in_hse06_ev": {"mean": 0.4, "standard_deviation": 0.3, "sites": 6}, "above_valence_edge_by_site_in_hse06_ev": [5.51, 5.38, 6.13, 5.46, 5.18, 5.59], "notes_on_hse06": ["At 1 of the 6 sites it lies within the conduction band."]}, {"from_charge": "−1", "to_charge": "0", "above_valence_edge_in_hse06_ev": {"mean": 2.37, "standard_deviation": 0.59, "sites": 6}, "below_conduction_edge_in_hse06_ev": {"mean": 3.57, "standard_deviation": 0.57, "sites": 6}, "above_valence_edge_by_site_in_hse06_ev": [2.59, 3.35, 2.41, 1.97, 1.6, 2.27]}], "u_by_charge_in_hse06_ev": {"+2": {"mean": 1.05, "standard_deviation": 0.31, "sites": 6}, "+1": {"mean": 0.61, "standard_deviation": 0.58, "sites": 6}, "0": {"mean": 1.26, "standard_deviation": 0.57, "sites": 6}}, "states_in_hse06": [{"charge": "+3", "sites_where_it_is_the_lowest_of_the_charges_tried_somewhere_in_the_gap": 6, "sites_by_unpaired_electrons": {"0": 6}, "bonds_of_the_added_Re": {"O": {"mean_number": 5.3, "mean_length_angstrom": 1.84}}, "formation_energy_in_r2scan_ev": {"mean": 3.69, "standard_deviation": 1.59, "sites": 6}}, {"charge": "+2", "sites_by_where_its_carriers_lie": {"on or beside the defect": 6}, "sites_where_it_is_the_lowest_of_the_charges_tried_somewhere_in_the_gap": 6, "sites_by_unpaired_electrons": {"1": 6}, "sites_by_element_with_most_spin": {"Re": 6}, "spin_on_the_added_Re_where_the_state_has_unpaired_electrons": {"mean": 0.69, "standard_deviation": 0.03, "sites": 6}, "bonds_of_the_added_Re": {"O": {"mean_number": 5.2, "mean_length_angstrom": 1.87}}, "formation_energy_in_r2scan_ev": {"mean": 4.26, "standard_deviation": 0.98, "sites": 6}}, {"charge": "+1", "sites_by_where_its_carriers_lie": {"on or beside the defect": 6}, "sites_where_it_is_the_lowest_of_the_charges_tried_somewhere_in_the_gap": 5, "sites_by_unpaired_electrons": {"2": 5, "0": 1}, "sites_by_element_with_most_spin": {"Re": 5}, "spin_on_the_added_Re_where_the_state_has_unpaired_electrons": {"mean": 1.43, "standard_deviation": 0.03, "sites": 5}, "bonds_of_the_added_Re": {"O": {"mean_number": 5.3, "mean_length_angstrom": 1.95}}, "formation_energy_in_r2scan_ev": {"mean": 5.79, "standard_deviation": 0.5, "sites": 6}}, {"charge": "0", "sites_by_where_its_carriers_lie": {"on or beside the defect": 6}, "sites_where_it_is_the_lowest_of_the_charges_tried_somewhere_in_the_gap": 6, "sites_by_unpaired_electrons": {"3": 5, "1": 1}, "sites_by_element_with_most_spin": {"Re": 6}, "spin_on_the_added_Re_where_the_state_has_unpaired_electrons": {"mean": 1.98, "standard_deviation": 0.61, "sites": 6}, "bonds_of_the_added_Re": {"O": {"mean_number": 5.5, "mean_length_angstrom": 2.02}}, "formation_energy_in_r2scan_ev": {"mean": 7.92, "standard_deviation": 0.28, "sites": 6}}, {"charge": "−1", "sites_by_where_its_carriers_lie": {"on or beside the defect": 6}, "sites_where_it_is_the_lowest_of_the_charges_tried_somewhere_in_the_gap": 6, "sites_by_unpaired_electrons": {"2": 3, "4": 3}, "sites_by_element_with_most_spin": {"Re": 6}, "spin_on_the_added_Re_where_the_state_has_unpaired_electrons": {"mean": 2.36, "standard_deviation": 0.88, "sites": 6}, "bonds_of_the_added_Re": {"O": {"mean_number": 5.2, "mean_length_angstrom": 2.09}}, "formation_energy_in_r2scan_ev": {"mean": 11.17, "standard_deviation": 0.48, "sites": 6}}], "film": {"cells": 6, "atoms_in_a_cell": {"Hf": 18, "O": 72, "Si": 18}, "atoms_of_all_its_cells_by_number_of_bonds_in_r2scan": {"Hf": {"5": 20, "6": 59, "7": 25, "8": 4}, "O": {"2": 219, "3": 196, "4": 17}, "Si": {"4": 107, "5": 1}}, "density_in_r2scan_rvv10_g_per_cm3": 5.42, "static_dielectric_constant_in_r2scan": 9.19, "electronic_dielectric_constant_in_r2scan": 3.09, "gap_in_hse06_ev": 5.94, "gap_in_r2scan_ev": 4.77, "cells_found_to_trap_one_hole_stably_with_nothing_added_in_hse06": "6 of 6", "level_of_that_hole_above_valence_edge_in_hse06_ev": {"mean": 0.82, "standard_deviation": 0.19, "sites": 6}, "cells_found_to_trap_one_electron_stably_with_nothing_added_in_hse06": "6 of 6", "level_of_that_electron_above_valence_edge_in_hse06_ev": {"mean": 5.36, "standard_deviation": 0.13, "sites": 6}}, "run_times": ["a batch of r²SCAN relaxations in our DFT code, 142 runs (108 atoms): 13 to 1,063 s each on 16 vCPUs (AMD EPYC).", "a batch of HSE06 relaxations in our DFT code, 43 runs (108 atoms): 52 to 771 s each on 16 vCPUs (AMD EPYC, Intel Xeon).", "a batch of HSE06 single points in our DFT code, 6 runs (108 atoms): 698 to 1,060 s each on 16 vCPUs (AMD EPYC)."]}